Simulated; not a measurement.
{"title": "H₂Se(g) → SeH* + H*, at two bonded surface atoms (bare Ga and bare P) on GaP(110)", "sort": "dissociative adsorption", "process": "epitaxy on GaP from the vapour, or its doping, pretreatment or contamination", "equation": "H₂Se(g) → SeH* + H*", "surface": "GaP(110): unreconstructed, and the face of cleavage rather than the usual one of growth. It is clean. The site is two bonded surface atoms (Ga and P), which are bare. In the equation, * marks a group on the surface.", "molecules": ["hydrogen selenide"], "series": [{"series": "dissociative adsorption, as the reaction changes (crystal: GaP; face: (110); cover of the other sites: none; at two bonded surface atoms (bare Ga and bare P))", "what_changes": "the reaction", "here": "H₂Se(g) → SeH* + H*"}, {"series": "dissociative adsorption, as the crystal changes (reaction: H₂Se(g) → SeH* + H*; face: (110); cover of the other sites: none; site: two bonded surface atoms)", "what_changes": "the crystal", "here": "GaP, at two bonded surface atoms (bare Ga and bare P)"}], "method": {"slab": "The slab has 5 atomic layers, and was built at the bulk's r²SCAN+rVV10 lattice constants. Its lowest layer is held, as is the underside's ending of H. The top's reconstruction and cover were chosen, and weren't tested against others. For this record DFT relaxed all but the 24 held atoms of the slab's 72 (Ga₃₀P₃₀H₁₂), in a periodic cell of 11.53 by 10.87 Å at 90° (1.25 nm²) that is 25 Å high. Any DFT that went into making the slab beforehand, as for its lattice constants, was done in our DFT code, another plane-wave PAW code.", "dft": "Plane-wave PAW DFT in VASP 6.6.1, with a cutoff of 500 eV, a 2×2 mesh of k-points shifted from Γ by 0.5 and 0.5 of a step, Gaussian smearing of 0.02 eV and a dipole correction. Each gas is one molecule in a box, at the same cutoff. The PAW datasets are VASP's Ga_d, H_GW, P_h and Se_GW, whose projectors are applied in real space on slabs. Structures were converged on r²SCAN+rVV10's own forces, to 0.03 eV/Å unless a doubt says otherwise, by our optimiser, in which a learned potential only chooses the next point. Each energy is then a single point from a fresh start, with its total moment held at a whole number. Where a closed shell on a slab had orbitals that polarise easily, or a narrow gap, a start with opposed moments was tried too, and a triplet if that won, if the gap was narrow or, in r²SCAN+rVV10, if one atom had filled and empty levels close together. A molecule with a small gap was tried at other total moments. Other methods began from r²SCAN+rVV10's moments, and on a slab kept an open shell's total. The lowest state is given, and that search can miss a lower one. The values in HSE06-D3(BJ), rev-vdW-DF2 and RPBE are such single points on r²SCAN+rVV10's structures, and not those methods' own minima or saddles. RPBE has no dispersion term, so can put a state that dispersion binds, as it does a large adsorbed molecule, far too high. Short launches in RPBE start each run, seed its spins, and print the charges of r²SCAN+rVV10's orbitals, which they then hold still. Their energies and forces, of which VASP can warn, aren't used.", "search": "Paths were searched with the potential PET-MAD (PET-MAD-S 1.6, learned from r²SCAN without spin), with D3(BJ) added. From 2 choices of reacting atoms it relaxed 99 poses with the bonds half made, tried to climb from 16 of them to saddles, and drove the bonds from 10 other starts, and found 10 paths, repeats included. The choices were of these sorts: SeH goes to the Ga atom and H to the P atom; SeH goes to the P atom and H to the Ga atom. 2 of the lowest paths were then tried in DFT. The record gives one that runs downhill from the gas if there is one, and otherwise the lowest, preferring those without side reactions. Each saddle has a negative curvature in DFT, and was followed down on both sides. A lower path, or another reaction altogether, may exist. Any barrier between the gas and the path's start wasn't searched for in DFT.", "zero_point_terms": "They are harmonic, from the vibrations of 9 atoms at and around the reacting bonds, with all the others held. Each is for r²SCAN+rVV10's own states, and needn't suit a method whose value is between others. DFT's are from central differences of 0.03 Å, which soften the turning of an X–H, so that a free H₂'s or HF's reads up to about 200i cm⁻¹. "}, "known_errors": ["This sort of step missed our check against measurements. Against 3 measured activation energies of hydrides' and HCl's sticking on Si(001) and Ge(001), with zero-point terms added and the lowest of our mechanisms for each, r²SCAN+rVV10 was off by 0.33 eV on average (98% of their mean size), and too low in each. On the same structures the error was 0.26 eV (77%) in HSE06-D3(BJ), 0.21 eV (62%) in rev-vdW-DF2, 0.19 eV (57%) in RPBE. An apparent activation energy of sticking is only a rough measure of the saddle's energy from the gas. These checks, and any counts of repeated searches, are from calculations in our DFT code, another code. On our DFT code's structures for 81 cases, VASP's barriers and energies differed from that code's by a mean 0.016 eV in r²SCAN+rVV10 (1.4% of their mean size), by 0.009 eV or less in HSE06-D3(BJ) and RPBE (under 1%), and by 0.031 eV in rev-vdW-DF2 (3%). In the 38 quickest of 64 cases that were repeated whole, r²SCAN+rVV10's values differed by a median 0.013 eV (1%). But three of those searches ended with another path or site, and had values up to fourfold, or 1.5 eV, apart.", "In 94 random steps of this kind, a second search with two to four times the tries found a path more than 0.1 eV lower, or one with no barrier, in 6, where barriers averaged 1.0 eV. Six slower ones hadn't ended, and neither search can find a mechanism that wasn't among its routes.", "In our DFT code, a finer k-mesh moved barriers and reaction energies by under 0.01 eV on average (under 1%), and by 0.17 eV at most.", "Energies are electronic ones, extrapolated to no smearing, with no zero-point, thermal or entropy terms and no spin–orbit coupling. They hold for this slab and coverage, and the slab's size wasn't varied for this case."], "reacting_bonds": {"site_and_mechanism": "SeH goes to the Ga atom and H to the P atom", "bonds_to_form": ["Se73–Ga5", "H74–P2"], "bonds_to_break": ["Se73–H74"]}, "outcome": "One saddle was found on the path.", "values": [{"quantity": "barrier", "definition": "The energy of the saddle less that of the adsorbed complex. The path itself starts 0.07 eV above the latter, and no barrier between those two was calculated.", "eV": {"r²SCAN+rVV10": 0.69, "HSE06-D3(BJ)": 0.74, "rev-vdW-DF2": 0.66, "RPBE": 0.61}, "agreement": "The slab's 3 methods with dispersion span 0.08 eV, or 12% of r²SCAN+rVV10's value.", "zero_point_term_to_add_eV": {"r²SCAN+rVV10": -0.07}}, {"quantity": "saddle's energy from the gas", "definition": "The energy of the saddle less that of the reactants apart. It's negative where the saddle lies below the gas's level.", "eV": {"r²SCAN+rVV10": -0.3, "HSE06-D3(BJ)": -0.37, "rev-vdW-DF2": -0.26, "RPBE": 0.28}, "agreement": "The slab's 3 methods with dispersion agree on the sign, and span 0.11 eV, or 37% of r²SCAN+rVV10's value. RPBE, without dispersion, has the opposite sign to r²SCAN+rVV10.", "zero_point_term_to_add_eV": {"r²SCAN+rVV10": -0.02}}, {"quantity": "reverse barrier", "definition": "The energy of the saddle less that of the path's end.", "eV": {"r²SCAN+rVV10": 1.11, "HSE06-D3(BJ)": 1.2, "rev-vdW-DF2": 1.04, "RPBE": 1.05}, "agreement": "The slab's 3 methods with dispersion span 0.16 eV, or 14% of r²SCAN+rVV10's value.", "zero_point_term_to_add_eV": {"r²SCAN+rVV10": -0.09}}, {"quantity": "adsorption energy", "definition": "The energy of the adsorbed complex less that of the reactants apart. It's negative where the gas binds, before it reacts. Only places near the reacting sites were searched.", "eV": {"r²SCAN+rVV10": -0.99, "HSE06-D3(BJ)": -1.11, "rev-vdW-DF2": -0.93, "RPBE": -0.33}, "agreement": "The slab's 3 methods with dispersion agree on the sign, and span 0.18 eV, or 18% of r²SCAN+rVV10's value. RPBE, without dispersion, has the same sign as r²SCAN+rVV10.", "zero_point_term_to_add_eV": {"r²SCAN+rVV10": 0.04}}, {"quantity": "reaction energy", "definition": "The energy of the path's end less that of the reactants apart. It's negative where the step releases energy. The product is the minimum in which this path ends, and may not be the lowest.", "eV": {"r²SCAN+rVV10": -1.41, "HSE06-D3(BJ)": -1.57, "rev-vdW-DF2": -1.31, "RPBE": -0.77}, "agreement": "The slab's 3 methods with dispersion agree on the sign, and span 0.26 eV, or 18% of r²SCAN+rVV10's value. RPBE, without dispersion, has the same sign as r²SCAN+rVV10.", "zero_point_term_to_add_eV": {"r²SCAN+rVV10": 0.07}}], "rate_constants": {"about": "log₁₀ of rates in s⁻¹ over one saddle at one site, by harmonic transition-state theory. Each takes its method's energies, and r²SCAN+rVV10's quantum vibrations of the atoms that the zero-point terms cover, with those under 50 cm⁻¹ raised to that. The spread is that of the methods with dispersion. It isn't the whole error, since tunnelling, other paths, anharmonic motion and the other atoms' entropy are left out. None is given where a barrier is too low for the theory, or from a molecule that the method binds by under 3kT. They haven't been checked against measurements, and aren't rates of growth or etching.", "tables": [{"of": "From the gas over the saddle. It's for a free site and an ideal gas at 1 Torr, and holds while adsorbed molecules mostly desorb again. None is given where they would mostly fill the site.", "rates": [{"celsius": 400, "log10_per_second": {"r²SCAN+rVV10": 4.4, "HSE06-D3(BJ)": null, "rev-vdW-DF2": 4.2, "RPBE": 0.1}}, {"celsius": 550, "log10_per_second": {"r²SCAN+rVV10": 4.1, "HSE06-D3(BJ)": 4.5, "rev-vdW-DF2": 3.9, "RPBE": 0.6}, "spread_in_decades": 0.6}, {"celsius": 700, "log10_per_second": {"r²SCAN+rVV10": 3.9, "HSE06-D3(BJ)": 4.3, "rev-vdW-DF2": 3.7, "RPBE": 0.9}, "spread_in_decades": 0.6}]}, {"of": "From the adsorbed complex over the saddle. The molecule can desorb instead, so this doesn't rank gases by how readily they react.", "rates": [{"celsius": 400, "log10_per_second": {"r²SCAN+rVV10": 8.4, "HSE06-D3(BJ)": 8.0, "rev-vdW-DF2": 8.6, "RPBE": 9.0}, "spread_in_decades": 0.6}, {"celsius": 550, "log10_per_second": {"r²SCAN+rVV10": 9.3, "HSE06-D3(BJ)": 9.0, "rev-vdW-DF2": 9.5, "RPBE": 9.8}, "spread_in_decades": 0.5}, {"celsius": 700, "log10_per_second": {"r²SCAN+rVV10": 10.0, "HSE06-D3(BJ)": 9.7, "rev-vdW-DF2": 10.1, "RPBE": 10.3}, "spread_in_decades": 0.4}]}, {"of": "Backwards from the path's end over the saddle.", "rates": [{"celsius": 400, "log10_per_second": {"r²SCAN+rVV10": 5.0, "HSE06-D3(BJ)": 4.3, "rev-vdW-DF2": 5.5, "RPBE": 5.5}, "spread_in_decades": 1.2}, {"celsius": 550, "log10_per_second": {"r²SCAN+rVV10": 6.4, "HSE06-D3(BJ)": 5.9, "rev-vdW-DF2": 6.9, "RPBE": 6.8}, "spread_in_decades": 1.0}, {"celsius": 700, "log10_per_second": {"r²SCAN+rVV10": 7.4, "HSE06-D3(BJ)": 7.0, "rev-vdW-DF2": 7.8, "RPBE": 7.8}, "spread_in_decades": 0.8}]}]}, "notes": ["HSE06-D3(BJ)'s exact exchange is on VASP's coarser grid (PRECFOCK = Fast). "], "states": {"about": "All of these are r²SCAN+rVV10's, unless a key names another method. An atom's number is its place in the cell, and a bonded neighbour is any atom within about 1.3 times the sum of the covalent radii, which at a saddle can be a mere contact. Energies count from the surface before the step, with any arriving gas far away. An imaginary wavenumber is from DFT's curvature along a direction that the optimiser's model gave, so its size is roughly a lower limit. Stiff vibrations are the harmonic ones above 1300 cm⁻¹, of the atoms around the reacting bonds alone. A slab's gap and edges are those of the whole thin slab at its k-points, surface states and underside included, so they aren't the material's own. Those points omit Γ, so they can overstate even the slab's gap, and serve only to compare states. Where a molecule has no bound empty level, its LUMO is a state of its box. The dipole is the whole cell's, and is positive where its positive end is on top. Bader's charges are from VASP's smooth valence density, in basins that critic2 found, and in tests lay up to 0.23 e from those of our DFT code (about 6% of Si's, and 10% of H's). ", "in_order": [{"state": "the surface before the step", "is": "a minimum", "bonded_neighbours_Å": {"P2": "Ga5 2.31, Ga4 2.31, Ga14 2.37", "Ga5": "P2 2.31, P3 2.31, P17 2.32"}, "bader_charges_e": {"P2": -0.77, "Ga5": 0.8}, "gap_eV": {"r²SCAN+rVV10": 1.87, "HSE06-D3(BJ)": 2.34}, "band_edges_from_the_vacuum_eV": {"r²SCAN+rVV10": {"highest_filled": -5.79, "lowest_empty": -3.92}, "HSE06-D3(BJ)": {"highest_filled": -6.03, "lowest_empty": -3.69}}, "dipole_e_Å": -0.24}, {"state": "the arriving gas", "is": "a molecule of H₂Se", "lengths_Å": {"Se73–H74": 1.47}, "stiff_vibrations_per_cm": [2451, 2458], "bonded_neighbours_Å": {"Se73": "H74 1.47, H75 1.47", "H74": "Se73 1.47"}, "bader_charges_e": {"Se73": 0.13, "H74": -0.07}, "homo_lumo_gap_eV": {"r²SCAN+rVV10": 5.6, "HSE06-D3(BJ)": 5.86}}, {"state": "the adsorbed complex", "is": "a minimum off the path, the lowest that was found with the gas whole, which may lie at another site", "energy_eV": -0.99, "lengths_Å": {"Se73–H74": 1.52, "Se73–Ga5": 2.58, "H74–P8": 2.27}, "stiff_vibrations_per_cm": [1791, 1905], "bonded_neighbours_Å": {"Ga5": "P3 2.35, P2 2.35, P17 2.35, Se73 2.58", "P8": "Ga11 2.31, Ga10 2.32, Ga20 2.39", "Se73": "H75 1.52, H74 1.52, Ga5 2.58", "H74": "Se73 1.52"}, "bader_charges_e": {"Ga5": 0.85, "P8": -0.8, "Se73": -0.01, "H74": 0.03, "sum over the atoms from the gas": 0.05}, "gap_eV": {"r²SCAN+rVV10": 1.89, "HSE06-D3(BJ)": 2.37}, "dipole_e_Å": -0.08}, {"state": "the path's start", "is": "a minimum", "energy_eV": -0.92, "lengths_Å": {"Se73–Ga5": 2.62, "H74–P2": 3.24, "Se73–H74": 1.47}}, {"state": "the saddle", "is": "a saddle", "energy_eV": -0.3, "lengths_Å": {"Se73–Ga5": 2.52, "H74–P2": 1.69, "Se73–H74": 1.86}, "angles_deg": {"H74–Se73–Ga5": 66, "Se73–H74–P2": 134}, "imaginary_wavenumber_per_cm": 777, "stiff_vibrations_per_cm": [2345], "bonded_neighbours_Å": {"P2": "H74 1.69, Ga4 2.31, Ga14 2.37, Ga5 2.37", "Ga5": "P17 2.32, P3 2.34, P2 2.37, Se73 2.52", "Se73": "H75 1.48, H74 1.86, Ga5 2.52", "H74": "P2 1.69, Se73 1.86"}, "bader_charges_e": {"P2": -0.73, "Ga5": 0.87, "Se73": -0.16, "H74": 0.08, "sum over the atoms from the gas": -0.13}, "gap_eV": {"r²SCAN+rVV10": 1.93, "HSE06-D3(BJ)": 2.4}, "dipole_e_Å": -0.2}, {"state": "the path's end", "is": "a minimum", "energy_eV": -1.41, "lengths_Å": {"Se73–Ga5": 2.36, "H74–P2": 1.41, "Se73–H74": 4.02}, "stiff_vibrations_per_cm": [2310, 2403], "bonded_neighbours_Å": {"P2": "H74 1.41, Ga4 2.33, Ga14 2.37, Ga5 2.44", "Ga5": "P3 2.34, P17 2.37, P2 2.44, Se73 2.36", "Se73": "H75 1.48, Ga5 2.36", "H74": "P2 1.41"}, "bader_charges_e": {"P2": -0.14, "Ga5": 0.92, "Se73": -0.34, "H74": -0.42, "sum over the atoms from the gas": -0.81}, "gap_eV": {"r²SCAN+rVV10": 1.71, "HSE06-D3(BJ)": 2.26}, "dipole_e_Å": -0.37}]}, "structures": {"about": "Positions in Å of the reacting groups and the atoms that hold them, with the vacuum along +z. The slab is periodic in its plane, so two bonded atoms may be printed a cell apart. The minima and saddles are r²SCAN+rVV10's.", "the path's start": "P2 3.85 1.15 15.16; P3 7.68 1.15 15.17; Ga4 1.93 2.26 14.57; Ga5 5.77 2.45 14.80; Ga14 3.85 -0.03 13.13; P17 5.77 4.00 13.04; Se73 5.74 4.03 16.89; H74 4.60 3.29 17.46; H75 4.79 5.08 16.25", "the saddle": "P2 3.86 1.28 14.98; P3 7.69 1.13 15.15; Ga4 1.86 2.32 14.52; Ga5 5.86 2.54 14.79; Ga14 3.83 -0.14 13.08; P17 5.79 4.05 13.03; Se73 5.34 3.20 17.16; H74 4.30 1.79 16.53; H75 4.29 4.15 16.73", "the path's end": "P2 3.87 1.37 14.84; P3 7.70 1.09 15.18; Ga4 1.78 2.34 14.53; Ga5 5.95 2.64 15.05; Ga14 3.85 -0.11 12.99; P17 5.78 3.98 13.10; Se73 5.82 3.72 17.14; H74 3.71 0.51 15.95; H75 4.85 4.72 16.65"}, "run_times": ["relaxations with the learned potential PET-MAD and D3(BJ) (72 atoms): 32 s on 8 vCPUs (AMD EPYC).", "search for the step's paths with the learned potential PET-MAD and D3(BJ) (75 atoms): 1,198 s on 16 vCPUs (AMD EPYC).", "r²SCAN+rVV10 relaxation in VASP, with the learned potential PET-MAD choosing the steps, 4 runs (72 to 75 atoms): 530 to 681 s each on 32 vCPUs (AMD EPYC, Intel Xeon).", "r²SCAN+rVV10 single point in VASP, after a rough start in RPBE, 7 runs (72 to 75 atoms): 442 to 746 s each on 32 vCPUs (AMD EPYC, Intel Xeon).", "r²SCAN+rVV10 relaxation of a molecule in VASP, with the learned potential PET-MAD choosing the steps (3 atoms): 153 s on 8 vCPUs (AMD EPYC).", "r²SCAN+rVV10 single point of a molecule in VASP, after a rough start in RPBE (3 atoms): 116 s on 8 vCPUs (AMD EPYC).", "r²SCAN+rVV10 search for saddles and their ends in VASP, with the learned potential PET-MAD choosing the steps (75 atoms): 6,475 s on 32 vCPUs (AMD EPYC).", "rev-vdW-DF2 single point of a molecule in VASP, after a rough start in RPBE (3 atoms): 42 s on 8 vCPUs (AMD EPYC).", "RPBE single point of a molecule in VASP, after a rough start in RPBE (3 atoms): 20 s on 8 vCPUs (AMD EPYC).", "HSE06-D3(BJ) single point of a molecule in VASP, after a rough start in RPBE (3 atoms): 28 s on 8 vCPUs (AMD EPYC).", "rev-vdW-DF2 single point in VASP, after a rough start in RPBE, 4 runs (72 to 75 atoms): 247 to 747 s each on 32 vCPUs (AMD EPYC, Intel Xeon).", "RPBE single point in VASP, after a rough start in RPBE, 4 runs (72 to 75 atoms): 207 to 569 s each on 32 vCPUs (AMD EPYC, Intel Xeon).", "HSE06-D3(BJ) single point in VASP, after a rough start in RPBE, 4 runs (72 to 75 atoms): 1,675 to 1,901 s each on 32 vCPUs (AMD EPYC, Intel Xeon).", "r²SCAN+rVV10 force constants by finite differences in VASP, 4 runs (72 to 75 atoms): 7,378 to 11,466 s each on 32 vCPUs (AMD EPYC, Intel Xeon).", "r²SCAN+rVV10 force constants by finite differences in VASP (3 atoms): 504 s on 8 vCPUs (AMD EPYC)."]}